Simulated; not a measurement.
{"formula": "Zr3SnO8", "space_group": "P-43m", "property": "infrared spectrum", "method": {"name": "r²SCAN, from the harmonic vibrations at Γ and the Born charges", "program": "dft", "known_error": "In our tests of r²SCAN on 200 measured infrared and Raman lines of 41 crystals, half of the frequencies were within 1.6% and nine in ten within 7%, soft ones worst, but no intensity was compared with a measurement."}, "notes": ["By symmetry, the optical modes are 2A1 + 2E, seen in Raman spectra alone; 6T2, seen in both Raman and infrared spectra; and 3T1, seen in neither.", "Only a few kinds of bond are examined in naming a mode's motion, so it may also stretch others.", "The lines are at their harmonic, transverse frequencies. Stability away from Γ wasn't calculated. Intensities are areas, averaged over directions and for a mole of the formula as it's written. A relative one has the largest as 100, and is null where symmetry forbids the line. Only the main shares of the kinetic energy are given.", "The values leave out spin–orbit coupling.", "The remaining notes are on the crystal's structure and ground state.", "The gap in r²SCAN is typically 20 to 30% too narrow, by our tests."], "caution": "Some of these results are doubtful; see the notes after them.", "structure": {"cell": {"a": 5.128}, "sites": [["Zr", "3c", 0, 0.5, 0.5], ["Sn", "1a", 0, 0, 0], ["O", "4e", 0.2219, 0.2219, 0.2219], ["O", "4e", 0.711, 0.711, 0.711]], "relaxed_in": "r²SCAN", "starting_structure": "a calculated one from the Alexandria database"}, "values": {"infrared_active_lines": 6, "strongest_line_cm-1": 432, "its_intensity_km_per_mol": 3783, "total_intensity_km_per_mol": 13199, "highest_polar_longitudinal_frequency_cm-1": 728, "lines": [{"frequency_cm-1": 116, "symmetry": "T2", "relative_intensity": 35, "raman_active": true, "kinetic_energy": "O 53%, Sn 43%"}, {"frequency_cm-1": 151, "symmetry": "E", "relative_intensity": null, "raman_active": true, "kinetic_energy": "O 100%"}, {"frequency_cm-1": 154, "symmetry": "T1", "relative_intensity": null, "raman_active": false, "kinetic_energy": "Zr 92%"}, {"frequency_cm-1": 188, "symmetry": "T2", "relative_intensity": 89, "raman_active": true, "kinetic_energy": "Zr 53%, O 33%"}, {"frequency_cm-1": 270, "symmetry": "T1", "relative_intensity": null, "raman_active": false, "kinetic_energy": "O 92%"}, {"frequency_cm-1": 325, "symmetry": "T2", "relative_intensity": 59, "raman_active": true, "kinetic_energy": "Zr 77%, O 20%"}, {"frequency_cm-1": 349, "symmetry": "A1", "relative_intensity": null, "raman_active": true, "kinetic_energy": "O 100%"}, {"frequency_cm-1": 432, "symmetry": "T2", "relative_intensity": 100, "raman_active": true, "kinetic_energy": "O 78%"}, {"frequency_cm-1": 495, "symmetry": "T2", "relative_intensity": 62, "raman_active": true, "kinetic_energy": "O 96%"}, {"frequency_cm-1": 527, "symmetry": "T1", "relative_intensity": null, "raman_active": false, "kinetic_energy": "O 100%"}, {"frequency_cm-1": 666, "symmetry": "E", "relative_intensity": null, "raman_active": true, "kinetic_energy": "O 100%"}, {"frequency_cm-1": 709, "symmetry": "T2", "relative_intensity": 5, "raman_active": true, "kinetic_energy": "O 95%", "motion": "stretches Sn–O"}, {"frequency_cm-1": 726, "symmetry": "A1", "relative_intensity": null, "raman_active": true, "kinetic_energy": "O 100%", "motion": "stretches Sn–O"}]}, "ground_state": {"method": "r²SCAN", "program": "dft", "energy_above_hull_meV_per_atom": 48, "magnetic_order": "none"}, "notes_on_the_results": {"notes": ["The second strongest line, at 188 cm⁻¹, is 89% as strong as the strongest, so a small error could make them change places.", "The Born charges, as means over directions and each element's atoms, are 5.41 for Zr, 4.20 for Sn and −2.55 for O. A line's dipole needn't follow from the mean Born charges, since their principal values run from −3.20 to −1.76 for O. A flat surface's strongest phonon polariton, at which the permittivity is −1, lies at 643 cm⁻¹."]}, "run_times": {"this_property": ["r²SCAN DFPT Γ-point phonons, permittivity and Born charges with their ground state (12 atoms, 5×5×5 k-mesh, further k-points of its own for the field's response): 49 s on 4 vCPUs (Intel Xeon 6975P-C)."]}}